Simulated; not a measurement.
{"title": "Cl₂ breaking its Cl–Cl bond, on bare MgO(100)", "sort": "an etchant's dissociation", "process": "chemical etching, by neutral molecules or atoms in a vacuum, with no ions, light or solvent", "equation": "the surface + Cl₂(g) → Cl (on 1 Mg) + Cl (on 1 O)", "notation": "A star marks an atom that is bound to the rest of the solid, a dot a dangling bond, and (g) one molecule or atom in the gas.", "surface": "bare MgO(100).", "molecules": ["Cl₂, chlorine"], "series": [{"series": "A molecule breaks one of its bonds on a bare surface (the surface: bare MgO(100))", "what_changes": "the etchant", "here": "Cl₂"}, {"series": "A molecule breaks one of its bonds on a bare surface (the etchant: Cl₂)", "what_changes": "the surface and its site", "here": "bare MgO(100)"}], "method": {"slab": "The slab was cut from the bulk crystal, with 3 planes, of which the lowest is held. Its back is bare and relaxed. For this record DFT relaxed all but the 32 held atoms of the slab's 96 (Mg₄₈O₄₈), in a periodic cell of 11.87 by 11.87 Å at 90° (1.41 nm²) that is 22.5 Å high. The cell's sides and the held atoms' places were set beforehand, with our DFT code, another plane-wave PAW code.", "dft": "Plane-wave PAW DFT in VASP 6.6.1, with a cutoff of 500 eV, the Γ point alone, Gaussian smearing of 0.01 eV and a dipole correction. Each gas is one molecule in a box, at the same cutoff. The PAW datasets are VASP's Cl_h, Mg and O_GW_new, whose projectors are applied in real space on slabs. Structures were converged on r²SCAN+rVV10's own forces, to 0.03 eV/Å unless a doubt says otherwise, by our optimiser, in which a learned potential only chooses the next point. Each energy is then a single point from a fresh start, with its total moment held at a whole number. Where a closed shell on a slab had orbitals that polarise easily, or a narrow gap, a start with opposed moments was tried too, and a triplet if that won, if the gap was narrow or, in r²SCAN+rVV10, if one atom had filled and empty levels close together. A molecule with a small gap was tried at other total moments. Other methods began from r²SCAN+rVV10's moments, and on a slab kept an open shell's total. The lowest state is given, and that search can miss a lower one. The values in HSE06-D3(BJ), rev-vdW-DF2 and RPBE are such single points on r²SCAN+rVV10's structures, and not those methods' own minima or saddles. RPBE has no dispersion term, so can put a state that dispersion binds, as it does a large adsorbed molecule, far too high. Short launches in RPBE start each run, seed its spins, and print the charges of r²SCAN+rVV10's orbitals, which they then hold still. Their energies and forces, of which VASP can warn, aren't used. HSE06's exact exchange is on VASP's coarser grid (PRECFOCK = Fast), which by an estimate puts about 1% of such cases off by 0.02 to 0.05 eV, or over 10% of a small value.", "search": "Paths were searched with the potential PET-MAD (PET-MAD-S 1.6, learned from r²SCAN without spin), with D3(BJ) added. From 1 choice of reacting atoms it relaxed 80 poses with the bonds half made, tried to climb from 1 of them to saddles, and drove the bonds from 10 other starts, and found 10 paths, repeats included. 3 of the lowest paths were then tried in DFT. The record gives one that runs downhill from the gas if there is one, and otherwise the lowest, preferring those without side reactions. Each saddle has a negative curvature in DFT, and was followed down on both sides. A lower path, or another reaction altogether, may exist. Any barrier between the gas and the path's start wasn't searched for in DFT. Beside those counts, a second search from 21 new starts, with another learned potential, offered DFT two further paths. The path that is given came from it. The lowest product was sought from poses of the whole gas, and then by 212 relaxations in another learned potential, with the fragments set down at random sites or as in like cases' products. DFT relaxed 4 of the forms that those searches gave. The times that are listed leave out those searches' runs on the potentials.", "zero_point_terms": "They are harmonic, from the vibrations of 12 atoms at and around the reacting bonds, with all the others held. DFT's are from central differences of 0.03 Å, which soften the turning of an X–H, so that a free H₂'s or HF's reads up to about 200i cm⁻¹. "}, "known_errors": ["This sort of step hasn't been checked against measurements. Where 17 saddles from the same search were set against experiments, mostly for small molecules on silicon and metals, r²SCAN+rVV10's energy from the gas was off by 0.38 eV on average (70% of their mean size), and too low in 16. These checks, and any counts of repeated searches, are from calculations in our DFT code, another code. The quickest 26 of 28 steps that were searched afresh in both codes had the same sort of outcome, though in one a search found only a part of the path. Their r²SCAN+rVV10 barriers and other energies differed by a mean 0.018 eV (under 2%), and by at most 0.05 eV but for two reaction energies (0.13 and 0.28 eV), whose searches probably found different products. The other 2 weren't compared.", "In a random 44 steps with a whole barrier, a harder search from another seed moved that by a mean 0.04 eV (3%), and lowered no highest saddle by over 0.05 eV, but in two it found only a barrier 0.3 or 0.5 eV (5 or 48%) higher. Of eight with a partial or stray path, it lowered one by 1.05 eV (75% of those barriers' mean). Of 11 with no barrier, it gave a saddle in one. ", "Energies are electronic ones, extrapolated to no smearing, with no zero-point, thermal or entropy terms and no spin–orbit coupling. They hold for this slab and coverage, and the slab's size wasn't varied for this case.", "The usual search tries only some starts, at nearby pairs of sites, so for a dissociation it can miss a much easier route, such as an attack from another side or by a farther atom."], "doubts": ["Some of these results are doubtful; see the notes after them."], "reacting_bonds": {"mechanism_searched": "One Cl–Cl bond parts. The halves were drawn towards open atoms of the surface, but are free to end anywhere, or to part further.", "site_and_mechanism": "with Cl drawn to Mg and Cl to O", "bonds_to_break": ["Cl97–Cl98"], "pairs_that_the_search_drew_together": ["Mg65–Cl97", "O81–Cl98"]}, "outcome": "One saddle was found on the path. The lowest product found is Cl (on 1 Mg) + Cl (on 2 Mg).", "values": [{"quantity": "barrier", "definition": "The energy of the saddle less that of the path's start.", "eV": {"r²SCAN+rVV10": 0.89, "HSE06-D3(BJ)": 0.92, "rev-vdW-DF2": 0.91, "RPBE": 1.09}, "agreement": "The slab's 3 methods with dispersion span 0.03 eV, or 3% of r²SCAN+rVV10's value.", "zero_point_term_to_add_eV": {"r²SCAN+rVV10": -0.01}}, {"quantity": "saddle's energy from the gas", "definition": "The energy of the saddle less that of the reactants apart. It's negative where the saddle lies below the gas's level.", "eV": {"r²SCAN+rVV10": 0.15, "HSE06-D3(BJ)": 0.28, "rev-vdW-DF2": 0.21, "RPBE": 0.8}, "agreement": "The slab's 3 methods with dispersion agree on the sign, and span 0.13 eV, or 87% of r²SCAN+rVV10's value. RPBE, without dispersion, has the same sign as r²SCAN+rVV10.", "zero_point_term_to_add_eV": {"r²SCAN+rVV10": 0.01}}, {"quantity": "reverse barrier", "definition": "The energy of the saddle less that of the path's end.", "eV": {"r²SCAN+rVV10": 0.2, "HSE06-D3(BJ)": 0.4, "rev-vdW-DF2": 0.07, "RPBE": 0.23}, "agreement": "The slab's 3 methods with dispersion span 0.33 eV, or 165% of r²SCAN+rVV10's value.", "zero_point_term_to_add_eV": {"r²SCAN+rVV10": -0.01}}, {"quantity": "adsorption energy", "definition": "The energy of the path's start less that of the reactants apart. It's negative where the gas binds, before it reacts. Only places near the reacting sites were searched.", "eV": {"r²SCAN+rVV10": -0.74, "HSE06-D3(BJ)": -0.64, "rev-vdW-DF2": -0.71, "RPBE": -0.29}, "agreement": "The slab's 3 methods with dispersion agree on the sign, and span 0.10 eV, or 14% of r²SCAN+rVV10's value. RPBE, without dispersion, has the same sign as r²SCAN+rVV10.", "zero_point_term_to_add_eV": {"r²SCAN+rVV10": 0.01}}, {"quantity": "reaction energy", "definition": "The energy of the path's end less that of the reactants apart. It's negative where the step releases energy. The product is the minimum in which this path ends, and may not be the lowest.", "eV": {"r²SCAN+rVV10": -0.05, "HSE06-D3(BJ)": -0.12, "rev-vdW-DF2": 0.14, "RPBE": 0.57}, "agreement": "The slab's 3 methods with dispersion disagree on the sign, and span 0.26 eV. RPBE, without dispersion, has the opposite sign to r²SCAN+rVV10.", "zero_point_term_to_add_eV": {"r²SCAN+rVV10": 0.01}}, {"quantity": "reaction energy to the lowest product found", "definition": "The energy of the same bond's splitting, to the lowest product of a separate search over sites and conformers, which a learned potential proposed and DFT relaxed. No path to that product was calculated. This case's series take this value. In it Cl97 is bonded to Mg68 and Mg72; Cl98 is bonded to Mg70.", "eV": {"r²SCAN+rVV10": -0.35, "HSE06-D3(BJ)": -0.11, "rev-vdW-DF2": -0.09, "RPBE": 0.42}, "agreement": "The slab's 3 methods with dispersion agree on the sign, and span 0.26 eV, or 74% of r²SCAN+rVV10's value. RPBE, without dispersion, has the opposite sign to r²SCAN+rVV10."}], "rate_constants": {"about": "log₁₀ of rates in s⁻¹ over one saddle at one site, by harmonic transition-state theory. Each takes its method's energies, and r²SCAN+rVV10's quantum vibrations of the atoms that the zero-point terms cover, with those under 50 cm⁻¹ raised to that. The spread is that of the methods with dispersion. It isn't the whole error, since tunnelling, other paths, anharmonic motion and the other atoms' entropy are left out. None is given where a barrier is too low for the theory, or from a molecule that the method binds by under 3kT. They haven't been checked against measurements, and aren't rates of growth or etching.", "tables": [{"of": "From the gas over the saddle. It's for a free site and an ideal gas at 1 Torr, and holds while adsorbed molecules mostly desorb again. None is given where they would mostly fill the site.", "rates": [{"celsius": 250, "log10_per_second": {"r²SCAN+rVV10": 0.5, "HSE06-D3(BJ)": -0.7, "rev-vdW-DF2": 0.0, "RPBE": -5.7}, "spread_in_decades": 1.2}, {"celsius": 600, "log10_per_second": {"r²SCAN+rVV10": 1.4, "HSE06-D3(BJ)": 0.7, "rev-vdW-DF2": 1.1, "RPBE": -2.3}, "spread_in_decades": 0.7}]}, {"of": "From the path's start over the saddle. The molecule can desorb instead, so this doesn't rank gases by how readily they react.", "rates": [{"celsius": 25, "log10_per_second": {"r²SCAN+rVV10": -2.6, "HSE06-D3(BJ)": -3.1, "rev-vdW-DF2": -3.0, "RPBE": -6.0}, "spread_in_decades": 0.5}, {"celsius": 250, "log10_per_second": {"r²SCAN+rVV10": 3.9, "HSE06-D3(BJ)": 3.6, "rev-vdW-DF2": 3.7, "RPBE": 1.9}, "spread_in_decades": 0.3}, {"celsius": 600, "log10_per_second": {"r²SCAN+rVV10": 7.3, "HSE06-D3(BJ)": 7.1, "rev-vdW-DF2": 7.2, "RPBE": 6.1}, "spread_in_decades": 0.2}]}, {"of": "Backwards from the path's end over the saddle.", "rates": [{"celsius": 25, "log10_per_second": {"r²SCAN+rVV10": 8.4, "HSE06-D3(BJ)": 5.0, "rev-vdW-DF2": 10.6, "RPBE": 7.8}, "spread_in_decades": 5.6}, {"celsius": 250, "log10_per_second": {"r²SCAN+rVV10": 9.8, "HSE06-D3(BJ)": 7.8, "rev-vdW-DF2": 11.0, "RPBE": 9.5}, "spread_in_decades": 3.2}, {"celsius": 600, "log10_per_second": {"r²SCAN+rVV10": 10.6, "HSE06-D3(BJ)": 9.4, "rev-vdW-DF2": 11.3, "RPBE": 10.4}, "spread_in_decades": 1.9}]}]}, "notes": ["In the potential, 10 of the 10 paths that were found reached the product with no saddle."], "states": {"about": "All of these are r²SCAN+rVV10's, unless a key names another method. An atom's number is its place in the cell, and a bonded neighbour is any atom within about 1.3 times the sum of the covalent radii, which at a saddle can be a mere contact. Energies count from the surface before the step, with any arriving gas far away. An imaginary wavenumber is from DFT's curvature along a direction that the optimiser's model gave, so its size is roughly a lower limit. A slab's gap and edges are those of the whole thin slab at its k-points, surface states and underside included, so they aren't the material's own. Where a molecule has no bound empty level, its LUMO is a state of its box. The dipole is the whole cell's, and is positive where its positive end is on top. Bader's charges are from VASP's smooth valence density, in basins that critic2 found, and in tests lay up to 0.23 e from those of our DFT code (about 6% of Si's, and 10% of H's). ", "in_order": [{"state": "the surface before the step", "is": "a minimum", "bonded_neighbours_Å": {"Mg65": "O49 2.07, O93 2.10, O84 2.10, O96 2.10, O81 2.10", "O81": "Mg69 2.10, Mg66 2.10, Mg70 2.10, Mg65 2.10, Mg33 2.12"}, "bader_charges_e": {"Mg65": 1.67, "O81": -1.67}, "gap_eV": {"r²SCAN+rVV10": 4.07, "HSE06-D3(BJ)": 4.87}, "band_edges_from_the_vacuum_eV": {"r²SCAN+rVV10": {"highest_filled": -5.46, "lowest_empty": -1.39}, "HSE06-D3(BJ)": {"highest_filled": -6.11, "lowest_empty": -1.24}}, "dipole_e_Å": -0.01}, {"state": "the arriving gas", "is": "a molecule of Cl₂", "lengths_Å": {"Cl97–Cl98": 1.99}, "bonded_neighbours_Å": {"Cl97": "Cl98 1.99", "Cl98": "Cl97 1.99"}, "bader_charges_e": {"Cl97": 0.0, "Cl98": 0.0}, "homo_lumo_gap_eV": {"r²SCAN+rVV10": 3.5, "HSE06-D3(BJ)": 4.8}}, {"state": "the path's start", "is": "a minimum", "energy_eV": -0.74, "lengths_Å": {"Cl97–Cl98": 2.14, "Mg65–Cl97": 4.52, "O81–Cl98": 2.24}, "bonded_neighbours_Å": {"Mg65": "O96 2.06, O49 2.09, O93 2.10, O84 2.10, O81 2.15, Cl98 2.85", "O81": "Mg70 2.12, Mg66 2.14, Mg69 2.14, Mg33 2.14, Mg65 2.15", "Cl97": "Cl98 2.14", "Cl98": "Cl97 2.14, Mg65 2.85"}, "bader_charges_e": {"Mg65": 1.68, "O81": -1.45, "Cl97": -0.21, "Cl98": -0.1, "sum over the atoms from the gas": -0.31}, "gap_eV": {"r²SCAN+rVV10": 2.67, "HSE06-D3(BJ)": 3.77}, "dipole_e_Å": -0.6}, {"state": "the saddle", "is": "a saddle", "energy_eV": 0.15, "lengths_Å": {"Cl97–Cl98": 2.86, "Mg65–Cl97": 3.27, "O81–Cl98": 1.87}, "bonded_neighbours_Å": {"Mg65": "O96 1.97, O49 2.09, O84 2.10, O93 2.11, O81 2.44, Cl98 2.43", "O81": "Cl98 1.87, Mg70 2.11, Mg66 2.15, Mg69 2.30, Mg65 2.44, Mg33 2.48", "Cl97": "Mg68 2.69", "Cl98": "O81 1.87, Mg65 2.43, Mg69 2.71"}, "bader_charges_e": {"Mg65": 1.67, "O81": -1.12, "Cl97": -0.68, "Cl98": -0.04, "sum over the atoms from the gas": -0.72}, "gap_eV": {"r²SCAN+rVV10": 1.58, "HSE06-D3(BJ)": 2.54}, "dipole_e_Å": -0.81}, {"state": "the path's end", "is": "a minimum", "energy_eV": -0.05, "lengths_Å": {"Cl97–Cl98": 4.42, "Mg65–Cl97": 3.69, "O81–Cl98": 1.72}, "bonded_neighbours_Å": {"Mg65": "O96 1.97, O84 2.06, O49 2.10, O93 2.11, O81 2.32, Cl98 2.95", "O81": "Cl98 1.72, Mg70 2.22, Mg66 2.23, Mg69 2.27, Mg65 2.32, Mg33 2.50", "Cl97": "Mg68 2.35", "Cl98": "O81 1.72, Mg65 2.95, Mg69 2.97"}, "bader_charges_e": {"Mg65": 1.68, "O81": -1.05, "Cl97": -0.88, "Cl98": 0.09, "sum over the atoms from the gas": -0.79}, "gap_eV": {"r²SCAN+rVV10": 1.31, "HSE06-D3(BJ)": 2.57}, "dipole_e_Å": -0.94}]}, "structures": {"about": "Positions in Å of the reacting groups and the atoms that hold them, with the vacuum along +z. The minima and saddles are r²SCAN+rVV10's. The slab is periodic in its plane, so two bonded atoms may be printed a cell apart.", "the path's start": "Mg33 13.33 13.34 8.09; O49 11.85 11.86 8.12; Mg65 11.82 11.83 10.21; Mg66 11.82 14.85 10.20; Mg68 11.85 8.89 10.19; Mg69 14.84 11.83 10.20; Mg70 14.84 14.86 10.19; O81 13.34 13.36 10.23; O84 13.33 10.38 10.22; O93 10.37 13.34 10.22; O96 10.36 10.37 10.23; Cl97 12.85 12.72 14.53; Cl98 13.12 13.06 12.43", "the saddle": "Mg33 13.33 13.33 8.03; O49 11.86 11.88 8.13; Mg65 11.73 11.71 10.21; Mg66 11.78 14.90 10.22; Mg68 11.86 8.91 10.43; Mg69 14.89 11.77 10.19; Mg70 14.90 14.91 10.23; O81 13.38 13.48 10.51; O84 13.36 10.40 10.10; O93 10.38 13.34 10.22; O96 10.30 10.35 10.17; Cl97 12.18 9.92 12.91; Cl98 13.08 12.50 12.07", "the path's end": "Mg33 13.33 13.33 8.00; O49 11.87 11.89 8.14; Mg65 11.75 11.72 10.23; Mg66 11.76 14.92 10.20; Mg68 11.83 8.86 10.50; Mg69 14.91 11.76 10.19; Mg70 14.91 14.92 10.20; O81 13.34 13.38 10.50; O84 13.37 10.44 10.19; O93 10.40 13.34 10.24; O96 10.31 10.37 10.17; Cl97 11.90 9.11 12.84; Cl98 13.32 13.25 12.21"}, "notes_on_the_results": {"doubts": ["Another proposed path, which might be lower, came to nothing in DFT. It reacted in another way first."]}, "run_times": ["search for the step's paths with the learned potential PET-MAD and D3(BJ) (98 atoms): 538 s on 16 vCPUs (Intel Xeon).", "starts for a second search with the learned potential PET-MAD and D3(BJ) (98 atoms): 211 s on 8 vCPUs (AMD EPYC).", "searches for saddles and their ends with a learned potential, and not DFT (98 atoms): 63 s on one shared H100.", "single points on a second search's paths with the learned potential PET-MAD and D3(BJ) (98 atoms): 57 s on 4 vCPUs (AMD EPYC).", "r²SCAN+rVV10 relaxation in VASP, with the learned potential PET-MAD choosing the steps, 7 runs (96 to 98 atoms): 298 to 12,890 s each on 32 vCPUs (AMD EPYC, Intel Xeon).", "r²SCAN+rVV10 single point in VASP, after a rough start in RPBE, 9 runs (96 to 98 atoms): 202 to 5,133 s each on 32 vCPUs (AMD EPYC, Intel Xeon).", "r²SCAN+rVV10 relaxation of a molecule in VASP, with the learned potential PET-MAD choosing the steps (2 atoms): 92 s on 8 vCPUs (AMD EPYC).", "r²SCAN+rVV10 single point of a molecule in VASP, after a rough start in RPBE (2 atoms): 130 s on 8 vCPUs (AMD EPYC).", "r²SCAN+rVV10 search for saddles and their ends in VASP, with the learned potential PET-MAD choosing the steps (98 atoms): 9,868 s on 32 vCPUs (AMD EPYC).", "rev-vdW-DF2 single point in VASP, after a rough start in RPBE, 5 runs (96 to 98 atoms): 144 to 500 s each on 16 vCPUs (AMD EPYC, Intel Xeon).", "RPBE single point in VASP, after a rough start in RPBE, 5 runs (96 to 98 atoms): 130 to 316 s each on 16 vCPUs (AMD EPYC).", "HSE06-D3(BJ) single point in VASP, after a rough start in RPBE, 5 runs (96 to 98 atoms): 257 to 1,152 s each on 32 vCPUs (AMD EPYC, Intel Xeon).", "rev-vdW-DF2 single point of a molecule in VASP, after a rough start in RPBE (2 atoms): 137 s on 8 vCPUs (AMD EPYC).", "RPBE single point of a molecule in VASP, after a rough start in RPBE (2 atoms): 50 s on 8 vCPUs (AMD EPYC).", "HSE06-D3(BJ) single point of a molecule in VASP, after a rough start in RPBE (2 atoms): 31 s on 8 vCPUs (AMD EPYC).", "r²SCAN+rVV10 force constants by finite differences in VASP, 4 runs (96 to 98 atoms): 3,591 to 4,826 s each on 32 vCPUs (AMD EPYC).", "r²SCAN+rVV10 force constants by finite differences in VASP (2 atoms): 271 s on 8 vCPUs (AMD EPYC)."]}